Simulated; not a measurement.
{"material": "amorphous Y₀.₇Hf₀.₃O₁N₀.₄₃ on 4H-SiC", "family": "amorphous insulators on GaN and silicon carbide", "design": {"channel": "4H-SiC", "host": "Y", "guest": "Hf", "share": 0.3, "nitrogen": 0.3}, "what": "one periodic stack of amorphous Y₀.₇Hf₀.₃O₁N₀.₄₃ and 4H-SiC(0001), with two interfaces", "formula": "Hf12Y28C120H24N20O48Si120", "method": "Quenched from the melt with the learned potential PET-MAD, and partly relaxed in r²SCAN with the channel's inner planes held. The barriers use this stack's line-up, HSE06 edges for the channel, and dielectric-dependent PBE0 edges for the vibrating glass. The channel is two mirrored halves, whose backs are capped with hydrogen and face each other across a gap.", "check_against_measurements": {"summary": "Barriers for holes were compared with 18 photoemission values from three groups, mostly of simple oxides on GaN. A change of insulator within one group's values was 0.63 eV off, against 1.03 eV for predicting no change, but among the metal oxides alone it was hardly better than predicting no change. Barriers for electrons failed the same check (1.6 eV off, no better than no change), and oxynitrides, the interface's own dipole and the other properties are unchecked.", "properties": {"barrier for holes": {"bar": "missed, with an error in a change of 0.63 eV, where 0.5 was allowed and predicting no change gives 1.03", "least_change_taken_as_resolved": "0.65 eV"}}, "failed": {"barrier for electrons": "an error in a change of 1.63 eV, against a bar of 0.50 and 1.60 for predicting no change"}}, "known_limit": "Against 12 measured cases on GaN and SiC, ten of this method's conduction edges were within about 0.8 eV, as often high as low. MgO's was about 3 eV too low, and that of an oxide of Al and Ti 1.5 eV too high. So a change in the barrier for electrons between insulators was no better than predicting none.", "caveats": ["By our own rule, a cell is partly crystallised if its cations' strongest Bragg peak is over half a perfect crystal's. Glassy ones have 0.15 to 0.4 of it, and some lie between.", "The hybrid's gaps of these glasses can miss those of real films by about 2 eV either way. Silica's is 9.9 eV against a measured 8.9 (Afanas'ev and Stesmans, 2000), and MgO's barriers on GaN are 2.3 eV for holes and 0.1 for electrons, against a measured 1.2 and 2.8 (Supardan and colleagues, 2019)."], "quench_ps": 13.8, "partly_crystallised": false, "strongest_bragg_peak_of_the_cations": 0.369, "barriers_ev": {"electrons": -0.626, "holes": 1.43}, "r2scan_gap_at_one_k_point_ev": 1.6, "largest_force_left_ev_angstrom": 0.074, "structure_from_learned_potential": {"lattice_angstrom": [[9.228, 5.328, 0.0], [-9.228, 5.328, 0.0], [0.0, 0.0, 45.538]], "sites_fractional": [["Si", 0.9881, 0.4953, 0.6034], ["Si", 0.1676, 0.8294, 0.604], ["Si", 0.9984, 0.9955, 0.6024], ["Si", 0.1521, 0.3249, 0.6012], ["Si", 0.3227, 0.6493, 0.6051], ["Si", 0.3303, 0.1703, 0.6018], ["Si", 0.5033, 0.4982, 0.6021], ["Si", 0.6677, 0.8303, 0.6023], ["Si", 0.4939, 0.9949, 0.5944], ["Si", 0.657, 0.3246, 0.6037], ["Si", 0.8324, 0.6654, 0.6005], ["Si", 0.8254, 0.1604, 0.6039], ["C", 0.1621, 0.6597, 0.5892], ["C", 0.3299, 0.0006, 0.5881], ["C", 0.1607, 0.1624, 0.5878], ["C", 0.3294, 0.4905, 0.5888], ["C", 0.4944, 0.8252, 0.5903], ["C", 0.4976, 0.3312, 0.5876], ["C", 0.6652, 0.666, 0.5874], ["C", 0.8317, 0.998, 0.5889], ["C", 0.663, 0.1616, 0.5879], ["C", 0.8244, 0.4943, 0.5882], ["C", 0.0011, 0.8315, 0.5882], ["C", 0.9887, 0.3288, 0.5885], ["Si", 0.1652, 0.6647, 0.5476], ["Si", 0.3322, 0.0003, 0.546], ["Si", 0.1656, 0.1661, 0.5465], ["Si", 0.3322, 0.4979, 0.5471], ["Si", 0.4987, 0.831, 0.5466], ["Si", 0.4998, 0.3336, 0.5466], ["Si", 0.6665, 0.6665, 0.5463], ["Si", 0.8337, 0.0, 0.547], ["Si", 0.6671, 0.167, 0.5461], ["Si", 0.8319, 0.4991, 0.5469], ["Si", 0.0004, 0.833, 0.5468], ["Si", 0.9979, 0.3328, 0.5469], ["C", 0.1667, 0.5, 0.5328], ["C", 0.3333, 0.8333, 0.5328], ["C", 0.1667, 1.0, 0.5328], ["C", 0.3333, 0.3333, 0.5328], ["C", 0.5, 0.6667, 0.5328], ["C", 0.5, 0.1667, 0.5328], ["C", 0.6667, 0.5, 0.5328], ["C", 0.8333, 0.8333, 0.5328], ["C", 0.6667, 1.0, 0.5328], ["C", 0.8333, 0.3333, 0.5328], ["C", 0.0, 0.6667, 0.5328], ["C", 0.0, 0.1667, 0.5328], ["Si", 0.1667, 0.5, 0.4912], ["Si", 0.3333, 0.8333, 0.4912], ["Si", 0.1667, 1.0, 0.4912], ["Si", 0.3333, 0.3333, 0.4912], ["Si", 0.5, 0.6667, 0.4912], ["Si", 0.5, 0.1667, 0.4912], ["Si", 0.6667, 0.5, 0.4912], ["Si", 0.8333, 0.8333, 0.4912], ["Si", 0.6667, 1.0, 0.4912], ["Si", 0.8333, 0.3333, 0.4912], ["Si", 0.0, 0.6667, 0.4912], ["Si", 0.0, 0.1667, 0.4912], ["C", 0.1667, 0.6667, 0.4774], ["C", 0.3333, 0.0, 0.4774], ["C", 0.1667, 0.1667, 0.4774], ["C", 0.3333, 0.5, 0.4774], ["C", 0.5, 0.8333, 0.4774], ["C", 0.5, 0.3333, 0.4774], ["C", 0.6667, 0.6667, 0.4774], ["C", 0.8333, 0.0, 0.4774], ["C", 0.6667, 0.1667, 0.4774], ["C", 0.8333, 0.5, 0.4774], ["C", 0.0, 0.8333, 0.4774], ["C", 0.0, 0.3333, 0.4774], ["Si", 0.1667, 0.6667, 0.4359], ["Si", 0.3333, 0.0, 0.4359], ["Si", 0.1667, 0.1667, 0.4359], ["Si", 0.3333, 0.5, 0.4359], ["Si", 0.5, 0.8333, 0.4359], ["Si", 0.5, 0.3333, 0.4359], ["Si", 0.6667, 0.6667, 0.4359], ["Si", 0.8333, 0.0, 0.4359], ["Si", 0.6667, 0.1667, 0.4359], ["Si", 0.8333, 0.5, 0.4359], ["Si", 0.0, 0.8333, 0.4359], ["Si", 0.0, 0.3333, 0.4359], ["C", 1.0, 0.5, 0.4222], ["C", 0.1667, 0.8333, 0.4222], ["C", 0.0, 0.0, 0.4222], ["C", 0.1667, 0.3333, 0.4222], ["C", 0.3333, 0.6667, 0.4222], ["C", 0.3333, 0.1667, 0.4222], ["C", 0.5, 0.5, 0.4222], ["C", 0.6667, 0.8333, 0.4222], ["C", 0.5, 1.0, 0.4222], ["C", 0.6667, 0.3333, 0.4222], ["C", 0.8333, 0.6667, 0.4222], ["C", 0.8333, 0.1667, 0.4222], ["Si", 1.0, 0.5, 0.3806], ["Si", 0.1667, 0.8333, 0.3806], ["Si", 0.0, 0.0, 0.3806], ["Si", 0.1667, 0.3333, 0.3806], ["Si", 0.3333, 0.6667, 0.3806], ["Si", 0.3333, 0.1667, 0.3806], ["Si", 0.5, 0.5, 0.3806], ["Si", 0.6667, 0.8333, 0.3806], ["Si", 0.5, 1.0, 0.3806], ["Si", 0.6667, 0.3333, 0.3806], ["Si", 0.8333, 0.6667, 0.3806], ["Si", 0.8333, 0.1667, 0.3806], ["C", 0.1667, 0.6667, 0.3668], ["C", 0.3333, 0.0, 0.3668], ["C", 0.1667, 0.1667, 0.3668], ["C", 0.3333, 0.5, 0.3668], ["C", 0.5, 0.8333, 0.3668], ["C", 0.5, 0.3333, 0.3668], ["C", 0.6667, 0.6667, 0.3668], ["C", 0.8333, 0.0, 0.3668], ["C", 0.6667, 0.1667, 0.3668], ["C", 0.8333, 0.5, 0.3668], ["C", 0.0, 0.8333, 0.3668], ["C", 0.0, 0.3333, 0.3668], ["H", 0.1667, 0.6667, 0.3433], ["H", 0.3333, 0.0, 0.3433], ["H", 0.1667, 0.1667, 0.3433], ["H", 0.3333, 0.5, 0.3433], ["H", 0.5, 0.8333, 0.3433], ["H", 0.5, 0.3333, 0.3433], ["H", 0.6667, 0.6667, 0.3433], ["H", 0.8333, 0.0, 0.3433], ["H", 0.6667, 0.1667, 0.3433], ["H", 0.8333, 0.5, 0.3433], ["H", 0.0, 0.8333, 0.3433], ["H", 0.0, 0.3333, 0.3433], ["Si", 0.9981, 0.5053, 0.9986], ["Si", 0.1694, 0.8408, 0.9961], ["Si", 0.0047, 0.0092, 0.0005], ["Si", 0.1686, 0.3378, 0.0002], ["Si", 0.3368, 0.6757, 0.9998], ["Si", 0.3359, 0.1746, 0.9996], ["Si", 0.5068, 0.5092, 0.9992], ["Si", 0.6749, 0.8408, 0.9998], ["Si", 0.5022, 0.0019, 0.9997], ["Si", 0.6684, 0.3343, 0.9994], ["Si", 0.8338, 0.6734, 0.9997], ["Si", 0.8365, 0.1713, 0.0018], ["C", 0.1678, 0.6727, 0.0122], ["C", 0.3355, 0.005, 0.0124], ["C", 0.1704, 0.173, 0.0144], ["C", 0.3364, 0.5063, 0.013], ["C", 0.5046, 0.8374, 0.0136], ["C", 0.5036, 0.3394, 0.0131], ["C", 0.6695, 0.6733, 0.0142], ["C", 0.8373, 0.0057, 0.0146], ["C", 0.668, 0.1687, 0.014], ["C", 0.8324, 0.504, 0.0133], ["C", 0.0034, 0.8393, 0.0127], ["C", 0.0023, 0.3394, 0.0139], ["Si", 0.1667, 0.668, 0.0544], ["Si", 0.3332, 0.0005, 0.0545], ["Si", 0.1674, 0.1676, 0.0555], ["Si", 0.3339, 0.5012, 0.0549], ["Si", 0.5007, 0.8337, 0.0552], ["Si", 0.5008, 0.3345, 0.0549], ["Si", 0.667, 0.6676, 0.0553], ["Si", 0.8339, 0.0006, 0.0557], ["Si", 0.6666, 0.167, 0.0554], ["Si", 0.833, 0.5007, 0.0549], ["Si", 0.0011, 0.8343, 0.0546], ["Si", 0.0006, 0.3347, 0.0553], ["C", 0.1667, 0.5, 0.069], ["C", 0.3333, 0.8333, 0.069], ["C", 0.1667, 1.0, 0.069], ["C", 0.3333, 0.3333, 0.069], ["C", 0.5, 0.6667, 0.069], ["C", 0.5, 0.1667, 0.069], ["C", 0.6667, 0.5, 0.069], ["C", 0.8333, 0.8333, 0.069], ["C", 0.6667, 1.0, 0.069], ["C", 0.8333, 0.3333, 0.069], ["C", 0.0, 0.6667, 0.069], ["C", 0.0, 0.1667, 0.069], ["Si", 0.1667, 0.5, 0.1106], ["Si", 0.3333, 0.8333, 0.1106], ["Si", 0.1667, 1.0, 0.1106], ["Si", 0.3333, 0.3333, 0.1106], ["Si", 0.5, 0.6667, 0.1106], ["Si", 0.5, 0.1667, 0.1106], ["Si", 0.6667, 0.5, 0.1106], ["Si", 0.8333, 0.8333, 0.1106], ["Si", 0.6667, 1.0, 0.1106], ["Si", 0.8333, 0.3333, 0.1106], ["Si", 0.0, 0.6667, 0.1106], ["Si", 0.0, 0.1667, 0.1106], ["C", 0.1667, 0.6667, 0.1244], ["C", 0.3333, 0.0, 0.1244], ["C", 0.1667, 0.1667, 0.1244], ["C", 0.3333, 0.5, 0.1244], ["C", 0.5, 0.8333, 0.1244], ["C", 0.5, 0.3333, 0.1244], ["C", 0.6667, 0.6667, 0.1244], ["C", 0.8333, 0.0, 0.1244], ["C", 0.6667, 0.1667, 0.1244], ["C", 0.8333, 0.5, 0.1244], ["C", 0.0, 0.8333, 0.1244], ["C", 0.0, 0.3333, 0.1244], ["Si", 0.1667, 0.6667, 0.1659], ["Si", 0.3333, 0.0, 0.1659], ["Si", 0.1667, 0.1667, 0.1659], ["Si", 0.3333, 0.5, 0.1659], ["Si", 0.5, 0.8333, 0.1659], ["Si", 0.5, 0.3333, 0.1659], ["Si", 0.6667, 0.6667, 0.1659], ["Si", 0.8333, 0.0, 0.1659], ["Si", 0.6667, 0.1667, 0.1659], ["Si", 0.8333, 0.5, 0.1659], ["Si", 0.0, 0.8333, 0.1659], ["Si", 0.0, 0.3333, 0.1659], ["C", 1.0, 0.5, 0.1796], ["C", 0.1667, 0.8333, 0.1796], ["C", 0.0, 0.0, 0.1796], ["C", 0.1667, 0.3333, 0.1796], ["C", 0.3333, 0.6667, 0.1796], ["C", 0.3333, 0.1667, 0.1796], ["C", 0.5, 0.5, 0.1796], ["C", 0.6667, 0.8333, 0.1796], ["C", 0.5, 1.0, 0.1796], ["C", 0.6667, 0.3333, 0.1796], ["C", 0.8333, 0.6667, 0.1796], ["C", 0.8333, 0.1667, 0.1796], ["Si", 1.0, 0.5, 0.2212], ["Si", 0.1667, 0.8333, 0.2212], ["Si", 0.0, 0.0, 0.2212], ["Si", 0.1667, 0.3333, 0.2212], ["Si", 0.3333, 0.6667, 0.2212], ["Si", 0.3333, 0.1667, 0.2212], ["Si", 0.5, 0.5, 0.2212], ["Si", 0.6667, 0.8333, 0.2212], ["Si", 0.5, 1.0, 0.2212], ["Si", 0.6667, 0.3333, 0.2212], ["Si", 0.8333, 0.6667, 0.2212], ["Si", 0.8333, 0.1667, 0.2212], ["C", 0.1667, 0.6667, 0.235], ["C", 0.3333, 0.0, 0.235], ["C", 0.1667, 0.1667, 0.235], ["C", 0.3333, 0.5, 0.235], ["C", 0.5, 0.8333, 0.235], ["C", 0.5, 0.3333, 0.235], ["C", 0.6667, 0.6667, 0.235], ["C", 0.8333, 0.0, 0.235], ["C", 0.6667, 0.1667, 0.235], ["C", 0.8333, 0.5, 0.235], ["C", 0.0, 0.8333, 0.235], ["C", 0.0, 0.3333, 0.235], ["H", 0.1667, 0.6667, 0.2585], ["H", 0.3333, 0.0, 0.2585], ["H", 0.1667, 0.1667, 0.2585], ["H", 0.3333, 0.5, 0.2585], ["H", 0.5, 0.8333, 0.2585], ["H", 0.5, 0.3333, 0.2585], ["H", 0.6667, 0.6667, 0.2585], ["H", 0.8333, 0.0, 0.2585], ["H", 0.6667, 0.1667, 0.2585], ["H", 0.8333, 0.5, 0.2585], ["H", 0.0, 0.8333, 0.2585], ["H", 0.0, 0.3333, 0.2585], ["N", 0.1687, 0.3438, 0.962], ["Y", 0.5957, 0.1116, 0.6682], ["N", 0.8892, 0.2028, 0.9084], ["Y", 0.1857, 0.4041, 0.7986], ["O", 0.9831, 0.7901, 0.6888], ["N", 0.4986, 0.3622, 0.8533], ["O", 0.5572, 0.8211, 0.7367], ["Hf", 0.2048, 0.5353, 0.7302], ["N", 0.639, 0.3002, 0.6402], ["Y", 0.9742, 0.6648, 0.9331], ["N", 0.196, 0.7106, 0.7176], ["O", 0.7304, 0.5223, 0.9124], ["N", 0.3165, 0.6145, 0.6417], ["O", 0.951, 0.2835, 0.813], ["Y", 0.5013, 0.7089, 0.6714], ["N", 0.93, 0.9001, 0.9132], ["O", 0.6782, 0.8255, 0.6383], ["O", 0.9288, 0.4801, 0.8534], ["Y", 0.6887, 0.6977, 0.9282], ["Y", 0.4096, 0.9061, 0.722], ["O", 0.6413, 0.1181, 0.8521], ["O", 0.1745, 0.516, 0.9135], ["N", 0.4439, 0.1076, 0.9129], ["Hf", 0.8417, 0.7331, 0.7893], ["O", 0.4643, 0.8829, 0.6776], ["O", 0.8616, 0.0309, 0.8428], ["Hf", 0.3348, 0.5124, 0.9429], ["O", 0.1211, 0.3053, 0.6368], ["Y", 0.904, 0.4706, 0.8015], ["Y", 0.6543, 0.14, 0.9321], ["O", 0.9688, 0.4947, 0.6392], ["O", 0.6741, 0.6566, 0.6894], ["O", 0.7663, 0.5607, 0.8175], ["O", 0.0088, 0.8876, 0.8151], ["N", 0.4137, 0.3074, 0.7557], ["O", 0.1546, 0.1818, 0.6866], ["Y", 0.8808, 0.2486, 0.8601], ["Y", 0.6111, 0.8762, 0.8636], ["Hf", 0.5538, 0.7561, 0.7783], ["O", 0.9735, 0.1885, 0.7314], ["O", 0.3329, 0.187, 0.9637], ["Y", 0.7257, 0.5326, 0.8647], ["O", 0.7219, 0.7368, 0.8687], ["Hf", 0.9067, 0.0725, 0.7988], ["O", 0.5069, 0.9909, 0.9639], ["O", 0.0115, 0.0321, 0.9647], ["O", 0.2022, 0.127, 0.8738], ["N", 0.9186, 0.6375, 0.7634], ["Y", 0.515, 0.3399, 0.9341], ["Y", 0.9672, 0.2091, 0.6758], ["O", 0.0248, 0.4244, 0.701], ["Y", 0.205, 0.0113, 0.6698], ["Y", 0.3153, 0.3735, 0.6611], ["O", 0.3213, 0.1833, 0.6373], ["Hf", 0.0429, 0.7657, 0.7294], ["N", 0.1461, 0.9675, 0.7426], ["O", 0.822, 0.9718, 0.6922], ["N", 0.6843, 0.1351, 0.7162], ["O", 0.6504, 0.9216, 0.9129], ["Y", 0.4306, 0.1211, 0.8646], ["O", 0.4074, 0.452, 0.9069], ["O", 0.8039, 0.1473, 0.6399], ["Hf", 0.8548, 0.0165, 0.9339], ["O", 0.832, 0.6746, 0.6366], ["Y", 0.184, 0.1896, 0.7332], ["O", 0.7022, 0.8556, 0.964], ["Y", 0.1772, 0.6135, 0.8713], ["N", 0.2293, 0.4498, 0.8459], ["N", 0.9797, 0.4992, 0.9614], ["O", 0.3925, 0.7932, 0.8788], ["Y", 0.3496, 0.8496, 0.927], ["O", 0.6072, 0.5996, 0.7791], ["Hf", 0.7694, 0.0107, 0.7331], ["N", 0.3509, 0.5023, 0.7056], ["O", 0.1325, 0.7731, 0.8965], ["O", 0.4122, 0.129, 0.8155], ["O", 0.0557, 0.4554, 0.7658], ["N", 0.1907, 0.8429, 0.6402], ["Y", 0.1743, 0.0262, 0.9322], ["N", 0.4076, 0.1095, 0.6996], ["Y", 0.8578, 0.3397, 0.7363], ["Y", 0.5882, 0.0866, 0.8007], ["O", 0.3482, 0.6886, 0.9627], ["O", 0.6928, 0.3187, 0.7815], ["O", 0.6789, 0.4115, 0.7157], ["O", 0.8273, 0.6813, 0.9639], ["O", 0.7722, 0.1149, 0.7736], ["Y", 0.2203, 0.0225, 0.7881], ["N", 0.1711, 0.8477, 0.9581], ["O", 0.659, 0.3107, 0.9634], ["O", 0.3449, 0.5902, 0.7693], ["O", 0.1207, 0.1731, 0.7876], ["N", 0.792, 0.8849, 0.7723], ["Y", 0.7264, 0.4883, 0.6662], ["O", 0.9933, 0.9874, 0.6391], ["N", 0.5131, 0.5213, 0.9615], ["O", 0.841, 0.1715, 0.9651], ["Hf", 0.8408, 0.8294, 0.6663], ["Y", 0.1531, 0.6505, 0.6645], ["Y", 0.5474, 0.5275, 0.7301], ["O", 0.4421, 0.0327, 0.7629], ["Hf", 0.3154, 0.35, 0.8692], ["O", 0.5225, 0.5035, 0.6383], ["Y", 0.5382, 0.3784, 0.8009], ["Hf", 0.5218, 0.2167, 0.7342], ["O", 0.5481, 0.8623, 0.8133], ["Y", 0.9709, 0.9258, 0.8652], ["Hf", 0.0121, 0.3586, 0.9393]]}, "structure_after_r2scan": {"lattice_angstrom": [[9.228, 5.328, 0.0], [-9.228, 5.328, 0.0], [0.0, 0.0, 45.538]], "sites_fractional": [["Si", 0.9906, 0.4966, 0.6033], ["Si", 0.1688, 0.8291, 0.6035], ["Si", 0.9991, 0.9943, 0.6026], ["Si", 0.1558, 0.3261, 0.6016], ["Si", 0.3239, 0.6503, 0.6042], ["Si", 0.3311, 0.1676, 0.6014], ["Si", 0.5012, 0.4993, 0.6013], ["Si", 0.6696, 0.8299, 0.602], ["Si", 0.494, 0.9938, 0.5942], ["Si", 0.6586, 0.3271, 0.6047], ["Si", 0.8314, 0.6633, 0.6003], ["Si", 0.8275, 0.1602, 0.6039], ["C", 0.1627, 0.66, 0.5888], ["C", 0.3303, 0.9994, 0.5874], ["C", 0.1617, 0.162, 0.5881], ["C", 0.3288, 0.4909, 0.588], ["C", 0.4963, 0.8256, 0.59], ["C", 0.4981, 0.331, 0.588], ["C", 0.6657, 0.6654, 0.5871], ["C", 0.833, 0.998, 0.5889], ["C", 0.6634, 0.162, 0.5887], ["C", 0.8262, 0.4939, 0.5883], ["C", 0.0006, 0.8301, 0.5883], ["C", 0.9913, 0.3293, 0.5891], ["Si", 0.1651, 0.6645, 0.5474], ["Si", 0.3323, 0.0003, 0.5457], ["Si", 0.1658, 0.166, 0.5467], ["Si", 0.3317, 0.4977, 0.5468], ["Si", 0.4992, 0.8312, 0.5464], ["Si", 0.5, 0.3335, 0.5468], ["Si", 0.6668, 0.6665, 0.5462], ["Si", 0.8341, 1.0, 0.5471], ["Si", 0.6669, 0.1669, 0.5463], ["Si", 0.8318, 0.4989, 0.547], ["Si", 0.0003, 0.8327, 0.5469], ["Si", 0.9984, 0.3328, 0.5472], ["C", 0.1667, 0.5, 0.5328], ["C", 0.3333, 0.8333, 0.5328], ["C", 0.1667, 1.0, 0.5328], ["C", 0.3333, 0.3333, 0.5328], ["C", 0.5, 0.6667, 0.5328], ["C", 0.5, 0.1667, 0.5328], ["C", 0.6667, 0.5, 0.5328], ["C", 0.8333, 0.8333, 0.5328], ["C", 0.6667, 1.0, 0.5328], ["C", 0.8333, 0.3333, 0.5328], ["C", 0.0, 0.6667, 0.5328], ["C", 0.0, 0.1667, 0.5328], ["Si", 0.1667, 0.5, 0.4912], ["Si", 0.3333, 0.8333, 0.4912], ["Si", 0.1667, 1.0, 0.4912], ["Si", 0.3333, 0.3333, 0.4912], ["Si", 0.5, 0.6667, 0.4912], ["Si", 0.5, 0.1667, 0.4912], ["Si", 0.6667, 0.5, 0.4912], ["Si", 0.8333, 0.8333, 0.4912], ["Si", 0.6667, 1.0, 0.4912], ["Si", 0.8333, 0.3333, 0.4912], ["Si", 0.0, 0.6667, 0.4912], ["Si", 0.0, 0.1667, 0.4912], ["C", 0.1667, 0.6667, 0.4774], ["C", 0.3333, 0.0, 0.4774], ["C", 0.1667, 0.1667, 0.4774], ["C", 0.3333, 0.5, 0.4774], ["C", 0.5, 0.8333, 0.4774], ["C", 0.5, 0.3333, 0.4774], ["C", 0.6667, 0.6667, 0.4774], ["C", 0.8333, 0.0, 0.4774], ["C", 0.6667, 0.1667, 0.4774], ["C", 0.8333, 0.5, 0.4774], ["C", 0.0, 0.8333, 0.4774], ["C", 0.0, 0.3333, 0.4774], ["Si", 0.1667, 0.6667, 0.4359], ["Si", 0.3333, 0.0, 0.4359], ["Si", 0.1667, 0.1667, 0.4359], ["Si", 0.3333, 0.5, 0.4359], ["Si", 0.5, 0.8333, 0.4359], ["Si", 0.5, 0.3333, 0.4359], ["Si", 0.6667, 0.6667, 0.4359], ["Si", 0.8333, 0.0, 0.4359], ["Si", 0.6667, 0.1667, 0.4359], ["Si", 0.8333, 0.5, 0.4359], ["Si", 0.0, 0.8333, 0.4359], ["Si", 0.0, 0.3333, 0.4359], ["C", 1.0, 0.5, 0.4222], ["C", 0.1667, 0.8333, 0.4222], ["C", 0.0, 0.0, 0.4222], ["C", 0.1667, 0.3333, 0.4222], ["C", 0.3333, 0.6667, 0.4222], ["C", 0.3333, 0.1667, 0.4222], ["C", 0.5, 0.5, 0.4222], ["C", 0.6667, 0.8333, 0.4222], ["C", 0.5, 1.0, 0.4222], ["C", 0.6667, 0.3333, 0.4222], ["C", 0.8333, 0.6667, 0.4222], ["C", 0.8333, 0.1667, 0.4222], ["Si", 1.0, 0.5, 0.3806], ["Si", 0.1667, 0.8333, 0.3806], ["Si", 0.0, 0.0, 0.3806], ["Si", 0.1667, 0.3333, 0.3806], ["Si", 0.3333, 0.6667, 0.3806], ["Si", 0.3333, 0.1667, 0.3806], ["Si", 0.5, 0.5, 0.3806], ["Si", 0.6667, 0.8333, 0.3806], ["Si", 0.5, 1.0, 0.3806], ["Si", 0.6667, 0.3333, 0.3806], ["Si", 0.8333, 0.6667, 0.3806], ["Si", 0.8333, 0.1667, 0.3806], ["C", 0.1667, 0.6667, 0.3668], ["C", 0.3333, 0.0, 0.3668], ["C", 0.1667, 0.1667, 0.3668], ["C", 0.3333, 0.5, 0.3668], ["C", 0.5, 0.8333, 0.3668], ["C", 0.5, 0.3333, 0.3668], ["C", 0.6667, 0.6667, 0.3668], ["C", 0.8333, 0.0, 0.3668], ["C", 0.6667, 0.1667, 0.3668], ["C", 0.8333, 0.5, 0.3668], ["C", 0.0, 0.8333, 0.3668], ["C", 0.0, 0.3333, 0.3668], ["H", 0.1667, 0.6667, 0.3433], ["H", 0.3333, 0.0, 0.3433], ["H", 0.1667, 0.1667, 0.3433], ["H", 0.3333, 0.5, 0.3433], ["H", 0.5, 0.8333, 0.3433], ["H", 0.5, 0.3333, 0.3433], ["H", 0.6667, 0.6667, 0.3433], ["H", 0.8333, 0.0, 0.3433], ["H", 0.6667, 0.1667, 0.3433], ["H", 0.8333, 0.5, 0.3433], ["H", 0.0, 0.8333, 0.3433], ["H", 0.0, 0.3333, 0.3433], ["Si", 0.9991, 0.504, 0.9987], ["Si", 0.1698, 0.8395, 0.9965], ["Si", 0.0043, 0.0069, 0.0009], ["Si", 0.169, 0.3354, 0.0002], ["Si", 0.3369, 0.6741, 1.0], ["Si", 0.3366, 0.1728, 0.0], ["Si", 0.5071, 0.5074, 0.9994], ["Si", 0.6752, 0.8388, 0.0002], ["Si", 0.5024, 0.9996, 1.0], ["Si", 0.669, 0.3327, 0.9998], ["Si", 0.834, 0.6716, 1.0], ["Si", 0.8369, 0.1691, 0.0021], ["C", 0.1686, 0.6716, 0.0123], ["C", 0.3364, 0.0037, 0.0126], ["C", 0.1707, 0.1711, 0.0144], ["C", 0.3365, 0.5048, 0.0129], ["C", 0.5048, 0.8355, 0.0136], ["C", 0.5042, 0.3379, 0.0132], ["C", 0.6698, 0.6714, 0.0143], ["C", 0.8374, 0.0041, 0.0148], ["C", 0.6685, 0.1671, 0.0139], ["C", 0.8332, 0.5026, 0.0133], ["C", 0.0034, 0.8377, 0.0128], ["C", 0.0028, 0.3378, 0.0138], ["Si", 0.1667, 0.6677, 0.0544], ["Si", 0.3333, 0.0001, 0.0546], ["Si", 0.1673, 0.1673, 0.0555], ["Si", 0.3338, 0.5009, 0.0549], ["Si", 0.5008, 0.8333, 0.0552], ["Si", 0.5009, 0.3343, 0.055], ["Si", 0.667, 0.6673, 0.0554], ["Si", 0.8338, 0.0002, 0.0558], ["Si", 0.6666, 0.1665, 0.0554], ["Si", 0.8331, 0.5003, 0.0549], ["Si", 0.001, 0.834, 0.0547], ["Si", 0.0007, 0.3344, 0.0553], ["C", 0.1667, 0.5, 0.069], ["C", 0.3333, 0.8333, 0.069], ["C", 0.1667, 1.0, 0.069], ["C", 0.3333, 0.3333, 0.069], ["C", 0.5, 0.6667, 0.069], ["C", 0.5, 0.1667, 0.069], ["C", 0.6667, 0.5, 0.069], ["C", 0.8333, 0.8333, 0.069], ["C", 0.6667, 1.0, 0.069], ["C", 0.8333, 0.3333, 0.069], ["C", 0.0, 0.6667, 0.069], ["C", 0.0, 0.1667, 0.069], ["Si", 0.1667, 0.5, 0.1106], ["Si", 0.3333, 0.8333, 0.1106], ["Si", 0.1667, 1.0, 0.1106], ["Si", 0.3333, 0.3333, 0.1106], ["Si", 0.5, 0.6667, 0.1106], ["Si", 0.5, 0.1667, 0.1106], ["Si", 0.6667, 0.5, 0.1106], ["Si", 0.8333, 0.8333, 0.1106], ["Si", 0.6667, 1.0, 0.1106], ["Si", 0.8333, 0.3333, 0.1106], ["Si", 0.0, 0.6667, 0.1106], ["Si", 0.0, 0.1667, 0.1106], ["C", 0.1667, 0.6667, 0.1244], ["C", 0.3333, 0.0, 0.1244], ["C", 0.1667, 0.1667, 0.1244], ["C", 0.3333, 0.5, 0.1244], ["C", 0.5, 0.8333, 0.1244], ["C", 0.5, 0.3333, 0.1244], ["C", 0.6667, 0.6667, 0.1244], ["C", 0.8333, 0.0, 0.1244], ["C", 0.6667, 0.1667, 0.1244], ["C", 0.8333, 0.5, 0.1244], ["C", 0.0, 0.8333, 0.1244], ["C", 0.0, 0.3333, 0.1244], ["Si", 0.1667, 0.6667, 0.1659], ["Si", 0.3333, 0.0, 0.1659], ["Si", 0.1667, 0.1667, 0.1659], ["Si", 0.3333, 0.5, 0.1659], ["Si", 0.5, 0.8333, 0.1659], ["Si", 0.5, 0.3333, 0.1659], ["Si", 0.6667, 0.6667, 0.1659], ["Si", 0.8333, 0.0, 0.1659], ["Si", 0.6667, 0.1667, 0.1659], ["Si", 0.8333, 0.5, 0.1659], ["Si", 0.0, 0.8333, 0.1659], ["Si", 0.0, 0.3333, 0.1659], ["C", 1.0, 0.5, 0.1796], ["C", 0.1667, 0.8333, 0.1796], ["C", 0.0, 0.0, 0.1796], ["C", 0.1667, 0.3333, 0.1796], ["C", 0.3333, 0.6667, 0.1796], ["C", 0.3333, 0.1667, 0.1796], ["C", 0.5, 0.5, 0.1796], ["C", 0.6667, 0.8333, 0.1796], ["C", 0.5, 1.0, 0.1796], ["C", 0.6667, 0.3333, 0.1796], ["C", 0.8333, 0.6667, 0.1796], ["C", 0.8333, 0.1667, 0.1796], ["Si", 1.0, 0.5, 0.2212], ["Si", 0.1667, 0.8333, 0.2212], ["Si", 0.0, 0.0, 0.2212], ["Si", 0.1667, 0.3333, 0.2212], ["Si", 0.3333, 0.6667, 0.2212], ["Si", 0.3333, 0.1667, 0.2212], ["Si", 0.5, 0.5, 0.2212], ["Si", 0.6667, 0.8333, 0.2212], ["Si", 0.5, 1.0, 0.2212], ["Si", 0.6667, 0.3333, 0.2212], ["Si", 0.8333, 0.6667, 0.2212], ["Si", 0.8333, 0.1667, 0.2212], ["C", 0.1667, 0.6667, 0.235], ["C", 0.3333, 0.0, 0.235], ["C", 0.1667, 0.1667, 0.235], ["C", 0.3333, 0.5, 0.235], ["C", 0.5, 0.8333, 0.235], ["C", 0.5, 0.3333, 0.235], ["C", 0.6667, 0.6667, 0.235], ["C", 0.8333, 0.0, 0.235], ["C", 0.6667, 0.1667, 0.235], ["C", 0.8333, 0.5, 0.235], ["C", 0.0, 0.8333, 0.235], ["C", 0.0, 0.3333, 0.235], ["H", 0.1667, 0.6667, 0.2585], ["H", 0.3333, 0.0, 0.2585], ["H", 0.1667, 0.1667, 0.2585], ["H", 0.3333, 0.5, 0.2585], ["H", 0.5, 0.8333, 0.2585], ["H", 0.5, 0.3333, 0.2585], ["H", 0.6667, 0.6667, 0.2585], ["H", 0.8333, 0.0, 0.2585], ["H", 0.6667, 0.1667, 0.2585], ["H", 0.8333, 0.5, 0.2585], ["H", 0.0, 0.8333, 0.2585], ["H", 0.0, 0.3333, 0.2585], ["N", 0.1701, 0.3405, 0.9618], ["Y", 0.5999, 0.1101, 0.6679], ["N", 0.8832, 0.195, 0.9087], ["Y", 0.1978, 0.4002, 0.7981], ["O", 0.9846, 0.7736, 0.6885], ["N", 0.5077, 0.3575, 0.853], ["O", 0.5695, 0.815, 0.7368], ["Hf", 0.2078, 0.5284, 0.7297], ["N", 0.6498, 0.3107, 0.6417], ["Y", 0.9743, 0.6619, 0.9335], ["N", 0.2078, 0.7091, 0.7178], ["O", 0.7333, 0.5192, 0.9125], ["N", 0.3179, 0.6193, 0.6406], ["O", 0.9646, 0.2793, 0.814], ["Y", 0.5034, 0.6975, 0.6691], ["N", 0.9341, 0.8975, 0.9134], ["O", 0.6837, 0.8255, 0.6382], ["O", 0.9382, 0.4759, 0.8535], ["Y", 0.6865, 0.6919, 0.9287], ["Y", 0.4252, 0.9019, 0.7215], ["O", 0.6448, 0.1121, 0.8517], ["O", 0.1742, 0.5005, 0.9124], ["N", 0.4483, 0.1061, 0.9132], ["Hf", 0.8533, 0.7296, 0.7902], ["O", 0.4753, 0.8791, 0.6769], ["O", 0.8656, 0.027, 0.8433], ["Hf", 0.3344, 0.5098, 0.9428], ["O", 0.1334, 0.3082, 0.6376], ["Y", 0.9157, 0.4655, 0.8021], ["Y", 0.6551, 0.1384, 0.9335], ["O", 0.9746, 0.501, 0.6395], ["O", 0.6791, 0.6456, 0.6887], ["O", 0.7768, 0.5557, 0.8176], ["O", 0.0177, 0.8904, 0.8151], ["N", 0.4214, 0.3007, 0.7558], ["O", 0.1584, 0.1721, 0.6867], ["Y", 0.8814, 0.2413, 0.8605], ["Y", 0.6139, 0.8681, 0.8634], ["Hf", 0.5627, 0.748, 0.7781], ["O", 0.9819, 0.1872, 0.7305], ["O", 0.3343, 0.1846, 0.964], ["Y", 0.7344, 0.5305, 0.8649], ["O", 0.7324, 0.7344, 0.8671], ["Hf", 0.9174, 0.0687, 0.7995], ["O", 0.5069, 0.9857, 0.9641], ["O", 0.0106, 0.0286, 0.965], ["O", 0.2092, 0.1315, 0.8743], ["N", 0.9415, 0.6421, 0.7654], ["Y", 0.5163, 0.3378, 0.9345], ["Y", 0.9743, 0.203, 0.6755], ["O", 0.0225, 0.4231, 0.7007], ["Y", 0.2086, 0.0036, 0.6702], ["Y", 0.326, 0.3594, 0.6616], ["O", 0.3251, 0.1729, 0.6373], ["Hf", 0.0523, 0.7616, 0.7295], ["N", 0.1499, 0.9632, 0.7417], ["O", 0.8314, 0.9659, 0.6926], ["N", 0.6883, 0.1259, 0.7168], ["O", 0.6524, 0.8999, 0.9123], ["Y", 0.4349, 0.1146, 0.8647], ["O", 0.4184, 0.4588, 0.9066], ["O", 0.8099, 0.1484, 0.6401], ["Hf", 0.8528, 0.009, 0.934], ["O", 0.8299, 0.6673, 0.6364], ["Y", 0.192, 0.1872, 0.733], ["O", 0.7032, 0.8518, 0.9643], ["Y", 0.1847, 0.6098, 0.8714], ["N", 0.2522, 0.4578, 0.8448], ["N", 0.9845, 0.498, 0.9612], ["O", 0.3955, 0.7998, 0.8781], ["Y", 0.3483, 0.849, 0.9274], ["O", 0.6194, 0.5942, 0.7787], ["Hf", 0.7803, 0.0042, 0.7335], ["N", 0.3518, 0.491, 0.7054], ["O", 0.1334, 0.7632, 0.8968], ["O", 0.4178, 0.1201, 0.8155], ["O", 0.0644, 0.4472, 0.7659], ["N", 0.1966, 0.8431, 0.6397], ["Y", 0.1732, 0.0261, 0.9334], ["N", 0.416, 0.1044, 0.699], ["Y", 0.8624, 0.33, 0.737], ["Y", 0.594, 0.0785, 0.8005], ["O", 0.3458, 0.6836, 0.9627], ["O", 0.7043, 0.3124, 0.7824], ["O", 0.6923, 0.4057, 0.7167], ["O", 0.8274, 0.6773, 0.9642], ["O", 0.7845, 0.1118, 0.7738], ["Y", 0.2294, 0.0201, 0.7871], ["N", 0.1715, 0.8466, 0.9583], ["O", 0.6595, 0.3086, 0.9636], ["O", 0.3548, 0.583, 0.7678], ["O", 0.1296, 0.1692, 0.7871], ["N", 0.8019, 0.8809, 0.7727], ["Y", 0.7773, 0.4928, 0.6682], ["O", 0.9951, 0.9836, 0.6393], ["N", 0.5123, 0.5179, 0.9615], ["O", 0.8426, 0.1687, 0.9653], ["Hf", 0.8423, 0.8208, 0.666], ["Y", 0.1646, 0.655, 0.6646], ["Y", 0.5525, 0.5222, 0.7294], ["O", 0.4491, 0.027, 0.7625], ["Hf", 0.3289, 0.3532, 0.8691], ["O", 0.513, 0.5102, 0.6371], ["Y", 0.5499, 0.3734, 0.8007], ["Hf", 0.5284, 0.2095, 0.7338], ["O", 0.5536, 0.8544, 0.8127], ["Y", 0.9767, 0.9245, 0.8658], ["Hf", 0.011, 0.3527, 0.9398]]}, "definitions": "The barrier for holes is the channel's valence edge less the insulator's, and that for electrons is the insulator's conduction edge less the channel's. By our own rule, the glass's valence edge passes over one filled level for every 20 anions, which in oxides usually puts it 0.2 to 0.7 eV under the highest, and with nitrogen can put it further. Its conduction edge passes over up to as many empty levels that are spread over fewer than ten atoms.", "run_times": ["r²SCAN and HSE06 on the channel's crystal (8 atoms): 8 s on 16 vCPUs (Intel Xeon).", "melt, quench and vibrations of the glass with PET-MAD, 6 runs (97 atoms): 1,109 to 1,842 s each on 4 vCPUs (AMD EPYC).", "r²SCAN relaxation of the glass in the DFT code, 6 runs (97 atoms): 119 to 697 s each on 16 vCPUs (AMD EPYC, Intel Xeon).", "levels of the glass in the DFT code, once with HSE06 and twice with dielectric-dependent PBE0, 6 runs (97 atoms): 278 to 493 s each on 16 vCPUs (AMD EPYC, Intel Xeon).", "melt and quench of the insulator on the channel with PET-MAD, 10 runs (276 atoms): 1,181 to 1,949 s each on 16 vCPUs (AMD EPYC).", "r²SCAN relaxation of the stack in the DFT code, 10 runs (372 atoms): 397 to 1,478 s each on 16 vCPUs (AMD EPYC, Intel Xeon)."]}